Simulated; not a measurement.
{"formula": "Sr2CdGe2OS6", "space_group": "P-42_1m", "property": "relaxed structure and ground state", "method": {"name": "vdW-DF2", "program": "VASP 6.6.1", "in_general": "The crystal is relaxed with density functional theory in VASP, a plane-wave PAW code, using vdW-DF2, a nonlocal van der Waals functional, with spin. DFT starts from a learned potential's guess (PET-MAD or PET-OMat) where that lies near the starting structure, and from the starting structure too where the guess goes far. A few collinear magnetic orders are tried wherever a moment survives, and the relaxation keeps the starting symmetry unless such an order lowers it. All this is at 0 K, for perfectly ordered crystals, without zero-point energy, spin–orbit coupling or a Hubbard U. VASP gives the energies, forces and stresses, and our own optimiser moves the atoms and the cell, with the stress corrected for the finite cutoff."}, "values": {"volume_Å3_per_atom": 26.14, "density_g_per_cm3": 3.39, "formation_energy_eV_per_atom": -1.342, "band_gap_eV": 1.82, "least_direct_gap_eV": 1.9, "magnetic_order": "none"}, "structure": {"cell": {"a": 9.908, "c": 6.391}, "sites": [["Sr", "4e", 0.155, 0.655, 0.4903], ["Cd", "2a", 0, 0, 0], ["Ge", "4e", 0.3753, 0.8753, 0.0948], ["O", "2c", 0, 0.5, 0.7807], ["S", "4e", 0.3667, 0.8667, 0.7489], ["S", "8f", 0.0634, 0.1839, 0.7307]], "relaxed_in": "vdW-DF2", "starting_structure": "a measured one from the Crystallography Open Database", "before_relaxation": {"space_group": "P-42_1m", "cell": {"a": 9.608, "c": 6.208}, "sites": [["Sr", "4e", 0.1563, 0.6563, 0.4885], ["Cd", "2a", 0, 0, 0], ["Ge", "4e", 0.3757, 0.8757, 0.0952], ["O", "2c", 0, 0.5, 0.7896], ["S", "4e", 0.3658, 0.8658, 0.75], ["S", "8f", 0.0624, 0.1842, 0.734]]}}, "measured": ["The calculation began from the structure of COD 7245028 (Tian et al., RSC Advances, 2022, doi:10.1039/D2RA02605H)."], "notes_on_the_results": {"notes": ["Relaxed Sr₂CdGe₂OS₆: space group P-42_1m, 24 atoms in the primitive cell, 26.14 Å³ per atom, 3.39 g/cm³", "Neighbours: Sr has 1 O at 2.86 Å and 7 S at 3.10 to 3.39 Å. Cd has 4 S at 2.58 Å [CdS₄ tetrahedron, angles 96 to 116°]. Ge has 1 O at 1.92 Å and 3 S (1 at 2.21 and 2 at 2.28 Å) [GeOS₃ tetrahedron, angles 99 to 118°]. O has 2 Ge at 1.92 Å (131° apart) and 2 Sr at 2.86 Å. S1 has 1 Ge at 2.21 Å and 3 Sr (2 at 3.25 and 1 at 3.39 Å). S2 has 1 Ge at 2.28 Å, 1 Cd at 2.58 Å (Ge–S–Cd 109°) and 2 Sr at 3.10 and 3.14 Å. The shortest Ge–Ge distance is 3.50 Å, Sr–Ge 3.85 Å and Cd–Ge 3.96 Å.", "Formation energy: −1.342 eV per atom, from fcc Sr (space group Fm-3m), hcp Cd (space group P6_3/mmc), Ge (space group Fd-3m), O₂ molecules and orthorhombic S₈ (space group Fddd).", "Magnetism: no moments survive from a start with parallel spins.", "Band gap (vdW-DF2): 1.82 eV, indirect, from A to Γ. The least direct gap is 1.90 eV, at Γ."]}, "run_times": {"this_calculation": ["The learned potential PET-MAD, first guess at the structure, which DFT may not use (24 atoms): 12 s on 4 vCPUs (AMD EPYC).", "VASP, vdW-DF2 single point, 2 runs (24 atoms): 85 s (8 k-points, spin-polarised, light settings) and 2.4 min (45 k-points) on 32 vCPUs.", "The learned potential PET-OMat, finite-difference Hessian to precondition DFT's relaxation (24 atoms): 9 s on 4 vCPUs (AMD EPYC).", "VASP, vdW-DF2 relaxation (24 atoms, 8 k-points, 4 steps): 5.2 min on 32 vCPUs (AMD EPYC).", "VASP, vdW-DF2 single point with band energies (24 atoms, 16 k-points, bands at 60 k-points): 5.8 min on 32 vCPUs (Intel Xeon).", "Together these used 7.9 vCPU-hours."]}}